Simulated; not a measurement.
{"formula": "RbSmO2", "space_group": "R-3m", "property": "point defect", "of": {"defect": "Ba on Rb's site"}, "method": {"name": "HSE06 supercell at one k-point, with the atoms held where r²SCAN left them after a search in PBEsol, and corrected for its size", "program": "VASP 6.6.1, with our DFT code for the band gap and the permittivities, and pydefect 0.10.1 for the correction"}, "notes": ["Charges from +1 to −3 were calculated, in a supercell of 48 atoms whose images lie 9.9 Å apart. There, at one mean-value k-point, away from Γ, VASP relaxed 20 defect structures with PBEsol, and then, with r²SCAN, the best at each charge that the defect held. A relaxation stops, often at its first step in the second functional, once it is predicted to gain under 4 meV more in the first or 8 meV in the second, and that gain is counted. One that runs out of steps may have up to 50 meV left. The size correction (after Kumagai and Oba) uses a static permittivity of 10.3 to 19.0 by axis.", "Only the nearest neighbours are listed, so longer bonds may be left out.", "The remaining notes are on the crystal's structure and ground state.", "Sm is calculated as trivalent, with its 4f electrons held in the core, so their moment and levels are left out. Its PAW file is pslibrary's, regenerated with an added f projector that was set by agreement with VASP.", "Sm's empty 4f level may really lie below the conduction band, and narrow the gap.", "The gap in r²SCAN is usually too narrow, unless a real 4f level lies inside it."], "caution": "Some of these results are doubtful; see the notes after them.", "structure": {"cell": {"a": 3.582, "c": 19.619}, "sites": [["Rb", "3a", 0, 0, 0], ["Sm", "3b", 0, 0, 0.5], ["O", "6c", 0, 0, 0.2267]], "relaxed_in": "r²SCAN", "starting_structure": "a measured one from the Crystallography Open Database"}, "values": {"host_band_gap_eV": 4.93, "stable_charges": [1, 0], "further_charges_may_be_stable": true, "transition_levels": [{"charges": "+1/0", "above_valence_band_eV": null, "below_conduction_band_eV": null}]}, "ground_state": {"method": "r²SCAN", "program": "our DFT code", "energy_above_hull_meV_per_atom": 0, "magnetic_order_without_4f_moments": "none"}, "notes_on_the_results": {"notes": ["VASP then ran HSE06 on three of the defect's structures and on the perfect cell, with the atoms held. Those are the states that were stable in r²SCAN or might become so, and the hybrid hasn't tested any other charge. The valence-band top is the perfect cell's highest level, moved by r²SCAN's step from its k-point to the true top, and the gap of 4.9 eV is HSE06's by our DFT code. The 4f electrons of Sm are held in the core, so any band edge, level or trapping that they would bring is left out.", "As the Fermi level rises through the gap, the defect's charge goes from +1 to 0. (+1/0) isn't settled: at a charge of 0, the study in r²SCAN, with self-interaction taken out, traps its electron, and the hybrid binds it less than that study does, and by under 0.6 eV if at all, on a structure from that study. It isn't known whether the defect can turn negative.", "Counting from the valence-band top, the study from r²SCAN's energies, in the same gap, has (+1/0) at 4.40 eV. That study's energy at a charge of 0 isn't plain r²SCAN's, whose self-interaction tends to spread a carrier. The trapped electron's energy is taken from its orbital, as calculated in the same structure without that carrier. Not all of that study's levels are settled.", "At a charge of +1, it has 6 O at 2.80 Å and 6 Rb at 3.64 to 3.67 Å, where Rb had 6 O at 2.94 Å and 6 Rb at 3.58 Å.", "With self-interaction taken out, the study in r²SCAN traps an electron 0.53 eV from the conduction-band bottom, at a charge of 0. Methods can differ by half an eV or more on such a carrier, even on one structure.", "At a charge of −1 the extra electrons spread widely from each of the search's usual starting structures that settled in PBEsol, whose conduction band lies too low. So four distorted starting structures were relaxed again at a k-point where that band lies 0.27 eV higher. The lowest structure that kept those electrons localised gave no such state back at the usual k-point, with its atoms held. A DX centre isn't ruled out.", "These further numbers aren't settled. A state at a charge of 0 isn't counted, since a carrier is bound less than in r²SCAN with its self-interaction taken out. If it is counted, then by HSE06's own states, at +1 and 0, (+1/0) lies 0.25 eV below the conduction-band bottom.", "No starting structure put a second electron into the first one's distortion, so a state with two may lie lower than any here, which would deepen its level or add one.", "HSE06 often makes so wide a gap too narrow, by a few tenths of an eV or, in the widest, by over 2 eV, so levels may lie further from one edge or both than is given, and one just inside the true gap may be missed.", "Another form of this crystal is 1 meV per atom lower, so this one may be unstable to a distortion that this supercell can't hold."], "on_the_method": {"known_error": "Twenty donors' levels were 0.13 eV from measured ones on average, but the eight deeper than 0.1 eV were 0.3 off and the worst 1.2."}}, "run_times": {"this_property": ["Our DFT code, r²SCAN single point (4 atoms, 196 k-points): 5 s on 4 vCPUs (Intel Xeon).", "Our DFT code, HSE06 single point with band energies (4 atoms, 81 k-points, bands at 3 k-points): 22 s on 16 vCPUs (Intel Xeon).", "Our DFT code, r²SCAN single point with band energies (4 atoms, 256 k-points, bands at 4 k-points): 4 s on 4 vCPUs (Intel Xeon).", "Our DFT code, r²SCAN DFPT Γ-point phonons, permittivity and Born charges with their ground state (4 atoms, 196 k-points, 256-point k-mesh for the field's response in a reduced basis, 672-point k-mesh for the sum of the electric susceptibility): 3.6 min on 4 vCPUs (Intel Xeon).", "pydefect, finite-size charge corrections, 34 runs: 2 s each on 4 vCPUs (Intel Xeon), summing to 68 s.", "Its runs, timed or not, include those on the perfect crystal, and the semilocal search for the defect's structures."]}}